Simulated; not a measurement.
{"formula": "RuNbO4", "space_group": "I4_1md", "property": "plasma frequency and Fermi velocity", "method": {"name": "r²SCAN", "program": "The DFT code and BoltzTraP2 26.3.1", "known_error": "In our tests on 28 metals, its plasma frequencies missed the measured ones by 13% in the median and were mostly too high, most of all in the magnets Fe and FeSn, at 1.7 and 2.6 times the measured."}, "notes": ["BoltzTraP2 interpolated the bands from 405 irreducible k-points. The sums over the Fermi surface are at 300 K, without spin–orbit coupling. The plasma frequency is Drude's, unscreened. All electrons are taken to have one mean free path λ, which isn't calculated. Correlations that make electrons heavier are left out.", "These are the figures of the magnetic order that is given, and can change much with that order.", "The remaining notes are on the crystal's structure and ground state.", "Without a U, r²SCAN can turn an insulating oxide or halide with moments into a metal.", "r²SCAN can give a metal moments that are too large, or that the real one lacks, and can choose the wrong order."], "caution": "Some of these results are doubtful; see the notes after them.", "values": {"plasma_frequency_eV": 0.94, "rms_fermi_velocity_1e5_m_per_s": 1.83, "resistivity_times_mean_free_path_1e-16_ohm_m2": 115, "lowest_plasma_frequency_eV": 0.48, "highest_plasma_frequency_eV": 1.1, "resistivity_times_mean_free_path_along_best_axis_1e-16_ohm_m2": 87.7, "resistivity_times_mean_free_path_along_worst_axis_1e-16_ohm_m2": 298, "spin_polarisation_of_current_percent": -100}, "structure": {"cell": {"a": 6.793, "c": 5.811}, "sites": [["Ru", "4a", 0, 0, 0], ["Nb", "4a", 0, 0, 0.4724], ["O", "8b", 0, 0.2008, 0.7389], ["O", "8b", 0, 0.2126, 0.2523]], "relaxed_in": "r²SCAN", "starting_structure": "a calculated one from the Alexandria database"}, "ground_state": {"method": "r²SCAN", "program": "dft", "energy_above_hull_meV_per_atom": 18, "magnetic_order": "ferromagnetic"}, "notes_on_the_results": {"notes": ["The plasma frequency is 1.10 eV in the ab plane and 0.48 along c, with a root mean square of 0.94.", "The resistivity times λ is 87.7 × 10⁻¹⁶ Ω m² in the ab plane and 298 along c, with a harmonic mean of 115.", "The mean plasma frequency is 0.01 eV for the majority spin and 0.94 eV for the minority spin, which add in squares. In these sums the two spins have 0.00 and 0.11 states per eV and atom. With one relaxation time, the current's spin polarisation is 100%, in favour of the minority spin.", "In this method it has few carriers, whose number rests on a slight overlap of the bands, so these figures are only rough.", "The remaining notes are on the crystal's structure and ground state.", "The ground state leaves out spin–orbit coupling, which is strong on Ru, and can change or remove the moments, and with them the order and any gap."]}, "run_times": {"this_property": ["r²SCAN single point with band energies, 5 runs (12 atoms, 768 k-points, spin-polarised): from 20 s (bands at 66 k-points) to 47 s (bands at 405 k-points) on 16 vCPUs (AMD EPYC), summing to 2.6 min.", "BoltzTraP2, band interpolation and Boltzmann transport, 3 runs (12 atoms, 6 bands): from 3 s (66 irreducible k-points) to 4 s (405 irreducible k-points) on 4 vCPUs (AMD EPYC), summing to 11 s.", "Together these used 42 vCPU-minutes."]}}